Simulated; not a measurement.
{"formula": "Cs2TeCl4F2", "space_group": "I4/mmm", "property": "refractive index and optical absorption", "method": {"name": "r²SCAN+rVV10 by independent particles, moved to HSE06's gap, without excitons, local fields, phonons or spin–orbit coupling", "program": "dft", "known_error": "In our tests on 54 crystals with direct gaps over 1.2 eV, it missed the refractive index measured below the gap by 3% on average, while Abbe numbers were about a quarter too high, and absorption near the edge was often only half the measured."}, "notes": ["If p, d or f levels of Te form a band edge, spin–orbit coupling mixes them, which can shrink the spread between polarisations.", "The onsets share the error of HSE06's gap. In our tests on 150 semiconductors to which it gave 1 to 4 eV, HSE06 missed the measured gap by 0.3 eV on average, and was up to about 1 eV too narrow in ionic ones.", "Coordinates of k are in the reciprocal axes of the conventional cell.", "The remaining notes are on the crystal's structure and ground state.", "The gap of a halide in r²SCAN+rVV10 is typically 25 to 35% too narrow, by our tests.", "With spin–orbit coupling a gap in r²SCAN+rVV10 is usually too narrow, so it needn't be nearer the real one than the gap without."], "caution": "Some of these results are doubtful; see the notes after them.", "structure": {"cell": {"a": 7.182, "c": 10.09}, "sites": [["Cs", "4d", 0, 0.5, 0.25], ["Te", "2a", 0, 0, 0], ["Cl", "8h", 0.2529, 0.2529, 0], ["F", "4e", 0, 0, 0.2032]], "relaxed_in": "r²SCAN+rVV10", "starting_structure": "a calculated one, made by putting other elements into a structure from the Materials Project or the Crystallography Open Database and relaxing it with the learned potential PET-OMat"}, "values": {"refractive_index_at_long_wavelengths": 1.86, "electronic_permittivity": 3.47, "refractive_index_at_589_nm": 1.94, "refractive_index_at_589_nm_by_polarisation": {"across c": 2.05, "along c": 1.72}, "birefringence_at_long_wavelengths": 0.255, "birefringence_at_589_nm": 0.332, "abbe_number": 14, "onset_of_direct_absorption_at_1_per_μm_eV": 3.78, "onset_above_band_gap_eV": 0.35, "onset_of_direct_absorption_at_10_per_μm_eV": 3.78, "direct_absorption_at_589_nm_per_μm": 0, "efficiency_of_an_ideal_solar_cell_0.5_μm_thick_by_direct_absorption_percent": 0.3}, "ground_state": {"method": "r²SCAN+rVV10", "program": "dft", "energy_above_hull_meV_per_atom": 66, "magnetic_order": "none"}, "notes_on_the_results": {"notes": ["Every transition is moved up by 0.61 eV, which makes the least direct gap 3.78 eV, as in HSE06. The band gap in HSE06 is 3.43 eV, and without phonons nothing is absorbed between the two.", "The transition across r²SCAN+rVV10's least direct gap, at the zone-boundary point k = (0.5, 0, 0.5), is allowed: its Kane energy 2|p|²/m is 1.82 eV, as a mean over polarisations (2.7 across c and 0.07 along c).", "Some polarisation reaches 1 per μm at 3.78 eV, but from 4.77 to 4.98 eV none does, and only at 4.99 eV do they all. By axis, it is first reached at 3.78 eV across c and 4.99 eV along c. In between, the strongest absorption falls back to 0.00 per μm, at 4.87 eV.", "Up to 11 eV, the mean ε₂, smoothed by 0.1 eV, has 6 peaks, of which the lowest in energy and the most prominent are 4.9 at 4.1 eV, 4.1 at 6.1 eV, 2.8 at 8.5 eV and 3.3 at 10.2 eV.", "Spin–orbit coupling, which is left out, narrows the least direct gap by 0.12 eV, and may move the onsets by as much.", "A weaker band lies below the main absorption, and the onset at 1 per μm may be either's."]}, "run_times": {"this_property": ["HSE06 single point with band energies (9 atoms, 75 k-points, bands at 4 k-points): 21 s on 16 vCPUs (Intel Xeon).", "r²SCAN+rVV10 single point with independent-particle optics (9 atoms, 75 k-points, 85 bands, k·p interpolation between the k-points): 30 s on 4 vCPUs (Intel Xeon).", "r²SCAN+rVV10 single point with independent-particle optics (9 atoms, 75 k-points, 1 k-point for the optics, 20 empty bands): 20 s on 4 vCPUs (Intel Xeon).", "Together these used 8.9 vCPU-minutes."]}}